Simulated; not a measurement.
{"formula": "KNa2Sn2I7", "space_group": "Imm2", "property": "electric field gradients and quadrupole couplings", "method": {"name": "r²SCAN+rVV10", "program": "dft", "known_error": "In our tests on 74 crystals, 83 quadrupole couplings of various elements lay typically 10% from the measured ones, and within 25% four times in five, though small ones can be far off."}, "notes": ["The gradients are for atoms at rest. Vzz is the tensor's principal value of largest size. A coupling is the size of eQVzz/h, for the isotope's tabulated quadrupole moment Q (Stone, IAEA, INDC(NDS)-0833, 2021). A site's number counts its element's sites in the structure's order.", "Spin–orbit coupling is left out, which can move the gradients at and beside Sn and I. In our tests it moved some heavy elements' by next to nothing, and Bi's in Bi₂Se₃ by over half.", "The remaining notes are on the crystal's structure and ground state.", "With spin–orbit coupling a gap in r²SCAN+rVV10 is usually too narrow, so it needn't be nearer the real one than the gap without."], "caution": "Some of these results are doubtful; see the notes after them.", "values": {"sites": {"K": {"Vzz_1e21_V_per_m2": 0.41, "asymmetry": 0.07, "isotope": "39K", "quadrupole_coupling_size_MHz": 0.596, "highest_NQR_line_MHz": 0.298}, "Na": {"Vzz_1e21_V_per_m2": -0.079, "asymmetry": 0.12, "isotope": "23Na", "quadrupole_coupling_size_MHz": 0.199, "highest_NQR_line_MHz": 0.1}, "Sn": {"Vzz_1e21_V_per_m2": 1.78, "asymmetry": 0.99}, "I1": {"Vzz_1e21_V_per_m2": 36.0, "asymmetry": 0.1, "Vzz_axis": "along b (towards a neighbouring Sn)", "isotope": "127I", "quadrupole_coupling_size_MHz": 598, "highest_NQR_line_MHz": 179}, "I2": {"Vzz_1e21_V_per_m2": 38.5, "asymmetry": 0.33, "Vzz_axis": "along a (towards a neighbouring Sn)", "isotope": "127I", "quadrupole_coupling_size_MHz": 641, "highest_NQR_line_MHz": 188}, "I3": {"Vzz_1e21_V_per_m2": 12.1, "asymmetry": 0.01, "Vzz_axis": "towards a neighbouring Sn", "isotope": "127I", "quadrupole_coupling_size_MHz": 202, "highest_NQR_line_MHz": 60.6}, "I4": {"Vzz_1e21_V_per_m2": 40.2, "asymmetry": 0.25, "Vzz_axis": "along c (towards a neighbouring Sn)", "isotope": "127I", "quadrupole_coupling_size_MHz": 669, "highest_NQR_line_MHz": 198}}}, "structure": {"cell": {"a": 6.275, "b": 24.653, "c": 6.331}, "sites": [["K", "2a", 0, 0, 0], ["Na", "4d", 0, 0.2515, 0.3567], ["Sn", "4d", 0, 0.3753, 0.8685], ["I", "2b", 0, 0.5, 0.8173], ["I", "4d", 0, 0.1202, 0.3498], ["I", "4d", 0, 0.2469, 0.857], ["I", "4d", 0, 0.3821, 0.3401]], "relaxed_in": "r²SCAN+rVV10", "starting_structure": "a calculated one from the Alexandria database"}, "ground_state": {"method": "r²SCAN+rVV10", "program": "dft", "energy_above_hull_meV_per_atom": 45, "magnetic_order": "none"}, "notes_on_the_results": {"notes": ["By Löwdin's projections, I1's p orbital along the axis of Vzz holds 1.57 electrons, and the two across it 1.92 each on average; I2's p orbital along the axis of Vzz holds 1.57 electrons, and the two across it 1.92 each on average; I4's p orbital along the axis of Vzz holds 1.56 electrons, and the two across it 1.92 each on average. These counts move charge from anions to cations, so they compare only between sites with like neighbours, and to about 0.03 electron. In our tests such counts followed large changes of a gradient, but not always those of about 10%.", "Where the asymmetry is near 1, Vzz's sign and axis say little.", "The remaining notes are on the crystal's structure and ground state.", "At its size, the gap in r²SCAN+rVV10 is typically 20 to 40% too narrow, by our tests, and can be under half the real one."]}, "run_times": {"this_property": ["r²SCAN+rVV10 single point with electric field gradients (12 atoms, 72 k-points): 94 s on 4 vCPUs (Intel Xeon).", "r²SCAN+rVV10 single point (12 atoms, 72 k-points): 2.1 min on 4 vCPUs (Intel Xeon).", "Together these used 15 vCPU-minutes."]}}